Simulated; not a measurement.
{"formula": "SrCaBiCmO6", "space_group": "P-1", "property": "relaxed structure and formation energy", "method": {"name": "r²SCAN", "program": "dft", "known_error": "On compounds of Pa to Cm in our tests, with or without rVV10, it missed over 50 measured formation enthalpies by 0.07 to 0.08 eV per atom and 147 volumes by 2.2% on average."}, "notes": ["DFT took every step of the relaxation. No distortion of lower symmetry was looked for, except any that an order of spins or orbitals brings, so the crystal may be unstable against one.", "The values with spin–orbit coupling rest on a further run, with no atom moved and the spins started along c. All the others leave it out. With Pa to Cm we haven't tested the coupling's effect on the formation energy against measurement, and it can differ much between functionals and between programs.", "The hull is built from a list of measured and predicted phases of these elements, in the same method. Most of those were relaxed by a learned potential and then loosely by DFT, which in a few left the potential's cell as it was.", "In our tests the cohesive energies of Th to Cm missed by up to 1 eV per atom.", "Without spin–orbit coupling, which lowers free atoms of Tl, Pb, Bi and Po, the cohesive energy is too high.", "The density takes Cm's mass number as 247.", "A label such as Bi1 counts that element's sites, in the structure's order.", "Nearly all the compounds of Cm from which the hull is built are copies of like elements' compounds, so a missing competing phase is likelier than usual.", "Curium has no stable isotope, so this crystal is radioactive.", "Its gap is called direct or indirect in the zone of the magnetic cell, which is twice as large as the crystal's primitive cell and folds its bands.", "Its band edges weren't searched for again with spin–orbit coupling, so its gap with that may be too wide. Its two gaps alone don't show whether spin–orbit coupling has inverted the bands.", "The gap in r²SCAN is typically 20 to 30% too narrow, by our tests.", "With spin–orbit coupling a gap in r²SCAN is usually too narrow, unless the bands are inverted, so it needn't be nearer the real one than the gap without.", "r²SCAN can choose the wrong magnetic order, or give one to a crystal that really has none."], "structure": {"cell": {"a": 5.844, "b": 6.054, "c": 8.418, "alpha": 90.05, "beta": 89.82, "gamma": 89.89}, "sites": [["Sr", "2i", 0.0112, 0.5529, 0.7482], ["Ca", "2i", 0.4855, 0.0489, 0.7512], ["Bi", "1a", 0, 0, 0], ["Bi", "1h", 0.5, 0.5, 0.5], ["Cm", "1b", 0, 0, 0.5], ["Cm", "1e", 0.5, 0.5, 0], ["O", "2i", 0.125, 0.0382, 0.2365], ["O", "2i", 0.1839, 0.2878, 0.9406], ["O", "2i", 0.2038, 0.3143, 0.5464], ["O", "2i", 0.2927, 0.814, 0.9354], ["O", "2i", 0.3224, 0.7942, 0.5684], ["O", "2i", 0.3992, 0.566, 0.2627]], "relaxed_in": "r²SCAN", "before_relaxation": {"source": "a guess, made by putting other elements into another crystal's structure, with its cell estimated from like compounds, by learned potentials and a fit to DFT's volumes", "space_group": "P-1", "cell": {"a": 5.856, "b": 6.034, "c": 8.424, "alpha": 89.95, "beta": 89.68, "gamma": 89.93}, "sites": [["Sr", "2i", 0.0115, 0.5518, 0.7501], ["Ca", "2i", 0.4857, 0.0486, 0.7479], ["Bi", "1a", 0, 0, 0], ["Bi", "1h", 0.5, 0.5, 0.5], ["Cm", "1b", 0, 0, 0.5], ["Cm", "1e", 0.5, 0.5, 0], ["O", "2i", 0.1248, 0.0375, 0.2383], ["O", "2i", 0.1846, 0.2915, 0.943], ["O", "2i", 0.2069, 0.3086, 0.552], ["O", "2i", 0.2935, 0.8124, 0.9336], ["O", "2i", 0.3193, 0.7952, 0.5657], ["O", "2i", 0.3972, 0.5622, 0.2612]]}}, "values": {"formation_energy_eV_per_atom": -2.556, "energy_above_hull_meV_per_atom": 17, "cohesive_energy_eV_per_atom": 5.26, "band_gap_eV": 1.33, "gap_is_direct": false, "least_direct_gap_eV": 1.48, "density_g_per_cm3": 7.58, "volume_Å3_per_atom": 14.89, "magnetic_order": "antiferromagnetic", "kind_of_order_is_decided_in_this_method": true, "net_moment_μB_per_formula_unit": 0.0, "formation_energy_with_spin_orbit_eV_per_atom": -2.507, "band_gap_with_spin_orbit_eV": 0.93, "dimensions_of_bonding": 3, "is_polar": false, "nearest_neighbours_Å": {"Bi–O": 2.1, "Cm–O": 2.28, "Ca–O": 2.34, "Sr–O": 2.49}, "neighbours": {"Sr": "8 O at 2.49 to 3.01 Å [1 more O at 3.52 Å]", "Ca": "8 O (4 at 2.34 to 2.43 and 4 at 2.78 to 3.06 Å) [1 more O at 3.61 Å]", "Bi1 and Bi2": "6 O at 2.10 to 2.14 Å [BiO₆ octahedron]", "Cm1 and Cm2": "6 O at 2.28 to 2.35 Å [CmO₆ octahedron, angles 84 to 96°]", "O1 and O6": "1 Bi at 2.12 to 2.14 Å, 1 Ca at 2.34 to 2.43 Å, 1 Cm at 2.32 to 2.35 Å and 1 Sr at 2.51 to 2.60 Å", "O2 and O3": "1 Bi at 2.10 to 2.11 Å, 1 Cm at 2.28 to 2.31 Å, 2 Sr (1 at 2.49 to 2.50 and 1 at 2.90 to 3.01 Å) and 1 Ca at 2.78 to 2.88 Å", "O4 and O5": "1 Bi at 2.12 to 2.14 Å, 1 Cm at 2.32 to 2.33 Å, 2 Ca (1 at 2.38 to 2.39 and 1 at 3.06 Å) and 1 Sr at 2.78 Å"}, "shortest_distances_of_other_pairs_Å": {"Sr–Cm": 3.42, "Sr–Bi": 3.44, "Ca–Cm": 3.44, "Ca–Bi": 3.46}, "lowest_mixture_of_other_formulas": [{"formula": "Sr2BiCmO6", "space_group": "P2_1/c", "share_of_atoms": 0.5, "formation_energy_eV_per_atom": -2.565, "structure_is_by_analogy": true}, {"formula": "Ca4Bi2O9", "space_group": "P2_1/c", "share_of_atoms": 0.281, "formation_energy_eV_per_atom": -2.258, "structure_is_by_analogy": true}, {"formula": "BiCm6O12", "space_group": "R-3", "share_of_atoms": 0.158, "formation_energy_eV_per_atom": -3.041, "structure_is_by_analogy": true}, {"formula": "CaO", "space_group": "Fm-3m", "share_of_atoms": 0.046, "formation_energy_eV_per_atom": -3.219, "structure_is_from": "the Materials Project"}, {"formula": "CaBi2O4", "space_group": "C2/c", "share_of_atoms": 0.015, "formation_energy_eV_per_atom": -1.875, "structure_is_from": "the Materials Project"}], "energy_above_that_mixture_meV_per_atom": 17}, "notes_on_the_results": {"notes": ["Through its 8 O, Sr shares faces with 1 Bi and 1 Cm, edges with 2 Sr, 2 Ca, 2 Bi and 2 Cm, and corners with 6 Ca, 1 Bi and 1 Cm. Through its 8 O, Ca shares faces with 1 Bi and 1 Cm, edges with 2 Sr, 2 Ca, 2 Bi and 2 Cm, and corners with 6 Sr, 1 Bi and 1 Cm. Through its 6 O, Bi1 shares faces with 2 Sr, edges with 4 Ca, and corners with 2 Sr and 6 Cm. Through its 6 O, Bi2 shares faces with 2 Ca, edges with 4 Sr, and corners with 2 Ca and 6 Cm. Through its 6 O, Cm1 shares faces with 2 Sr, edges with 4 Ca, and corners with 2 Sr and 6 Bi. Through its 6 O, Cm2 shares faces with 2 Ca, edges with 4 Sr, and corners with 2 Ca and 6 Bi.", "The formation energy is relative to fcc Sr (ferromagnetic in r²SCAN, unlike the real metal; the moments lower that metal by about 8 meV per Sr atom), fcc Ca, rhombohedral Bi, antiferromagnetic distorted double hcp Cm and O₂ molecules.", "Another structure of this formula, one built by analogy with a form of SrCaSmBiO₆, in space group Pnnn, lies 37 meV per atom above the crystal.", "The relaxed crystal is itself among the listed phases, one built by analogy with a form of SrCaSmBiO₆."]}, "run_times": {"relaxation_and_ground_state": ["r²SCAN single point, 20 runs (spin-polarised): from 12 s (20 atoms, 36 k-points, light settings) to 3.0 min (40 atoms, 84 k-points) on 16 vCPUs (Intel Xeon), summing to 20 min.", "r²SCAN relaxation (20 atoms, 64 k-points, spin-polarised, 7 steps): 2.4 min on 16 vCPUs (Intel Xeon).", "r²SCAN single point with band energies, 4 runs (40 atoms, spin-polarised): from 72 s (12 k-points, bands at 12 k-points) to 6.2 min (84 k-points, bands at 15 k-points) on 16 vCPUs (Intel Xeon), summing to 19 min.", "r²SCAN+SOC single point with band energies (40 atoms, 12 k-points, bands at 12 k-points): 8.6 min on 16 vCPUs (Intel Xeon).", "Together these used 13 vCPU-hours."]}}